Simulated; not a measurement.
{"formula": "Sr2Ru5B4", "space_group": "Fmmm", "property": "Bader charges", "method": {"name": "r²SCAN, with Bader's analysis of the density", "program": "our DFT code", "known_error": "In our tests on over 100 crystals, our DFT code's and VASP's mean charges of an element differed by 0.01 e in the median, and by about 0.3 e at most, in perchlorates, where our DFT code's match a calculation with all the electrons."}, "notes": ["Sites are numbered by element in the order of the structure's list, and are given only where an element's atoms differ by 0.05 e or more.", "A Bader charge is not an oxidation state: in a salt it's usually smaller, and in an alloy it also counts how the atoms share the space.", "Our own script averages the atoms' charges, and gives any maximum of the density on a bond between two like atoms of a non-metal or metalloid to those atoms.", "Electrons between the atoms, as in an electride, count as an atom's unless the density has a maximum there.", "The remaining notes are on the crystal's structure and ground state.", "r²SCAN can give a metal moments that are too large, or that the real one lacks, and can choose the wrong order."], "caution": "The crystal's structure or ground state is in some doubt; see the notes after the results.", "structure": {"cell": {"a": 5.543, "b": 10.185, "c": 11.284}, "sites": [["Sr", "8i", 0, 0, 0.3543], ["Ru", "4a", 0, 0, 0], ["Ru", "8e", 0.25, 0.25, 0], ["Ru", "8f", 0.25, 0.25, 0.25], ["B", "16m", 0, 0.1662, 0.1306]], "relaxed_in": "r²SCAN", "starting_structure": "a calculated one from the Alexandria database"}, "values": {"mean_charges_e": {"Sr": 1.35, "Ru": -0.28, "B": -0.33}, "charges_of_unlike_sites_e": {"Ru1": -0.4, "Ru2": -0.16, "Ru3": -0.34}, "mean_basin_volumes_Å3": {"Sr": 16.7, "Ru": 17.4, "B": 9.7}}, "ground_state": {"method": "r²SCAN", "program": "our DFT code", "energy_above_hull_meV_per_atom": 94, "magnetic_order": "antiferromagnetic"}, "notes_on_the_results": {"notes": ["The remaining notes are on the crystal's structure and ground state.", "The ground state leaves out spin–orbit coupling, which is strong on Ru, and can change or remove the moments, and with them the order and any gap."]}, "run_times": {"this_property": ["Our DFT code, r²SCAN single point with Bader charges (22 atoms, 320 k-points, spin-polarised): 88 s on 16 vCPUs (AMD EPYC)."]}}